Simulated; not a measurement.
{"material": "amorphous Ge₄₃Te₅₇", "family": "infrared chalcogenide glasses", "design": {"base": "Te", "second": "Ge", "second_percent": 43, "third": null, "third_percent": 0, "fourth": null, "fourth_percent": 0}, "nominal_atomic_percent": {"Ge": 43.0, "Te": 57.0}, "method": "One cell of this glass, which learned potentials quenched from the melt and DFT then relaxed. One cell's values scatter about the glass's. The melts were cooled under a load, which was chosen to bring six trial glasses near their measured densities. So fast a quench leaves more disorder than a real glass has, and the composition may really crystallise or unmix. VASP then calculated the cells in r²SCAN+rVV10 at one k-point, without spin. A cell counts as relaxed if no force is over 0.15 eV/Å. A learned potential proposes how the ions follow a strain or a field, and directions in which it slides are pinned. That can leave one cell's modulus a fifth too high. The moduli are Voigt's averages, an upper bound. Neighbours are counted within 0.4 Å of the sum of their covalent radii but not across four-membered rings, and their means are over the atoms. The mean bond length averages each kind of bond's median. The formation energy is from the elements' crystals and molecules, whose runs had their own cutoff and k-meshes, with no correction. The electrons' responses are plain r²SCAN's. The spectrum is of independent electrons on a finer mesh, with the empty bands raised by HSE06's shift. Tauc's line is fitted where α is 100,000 to 400,000 per cm. The index is at 1550 nm, from that spectrum alone. The index leaves out the defects' absorption, below the Tauc gap or under 0.25 eV in r²SCAN. A nearly gapless cell's index can be a fifth from the others'.", "check_against_measurements": {"summary": "Against measurements on chalcogenide films and glasses, this method's mean error, and its root-mean-square error in a change, were: density 3% low and 4% (32 cases, and 1 with no value); Young's modulus 14% low and 20% (32 cases); index 7% high and 11% (18 cases); dielectric constant κ 4% high and 24% (8 cases, and 2 with no value); Tauc gap 22% low and 29% (27 cases). Over amorphous materials of all sorts, they were 1% high and 2% for 50 bond lengths, and 1% high and 13% for 53 coordination numbers. Between like materials the Tauc gap did no better than predicting no change. There were too few cases to judge dielectric constant κ. No formation energy or thermal conductivity was compared.", "properties": {"density": {"bar": "met", "least_change_taken_as_resolved": "10%"}, "Young's modulus": {"bar": "missed, with an error in a change of 20%, against a bar of 13% and 44% for predicting no change", "least_change_taken_as_resolved": "22%"}, "refractive index": {"bar": "missed, with an error in a change of 11%, against a bar of 3.5% and 22% for predicting no change", "least_change_taken_as_resolved": "13%"}, "mean bond length": {"bar": "missed, with an error in a change of 2.7% among films, against a bar of 2% and 22% for predicting no change", "least_change_taken_as_resolved": "4%"}, "mean coordination number": {"bar": "missed, with an error in a change of 13% (15% among films), against a bar of 10% and 69% for predicting no change", "least_change_taken_as_resolved": "17%"}}, "failed": {"Tauc gap, between like materials": "an error in a change of 29%, against a bar of 9% and 24% for predicting no change"}}, "atoms_in_the_cell": {"Ge": 43, "Te": 57}, "density_g_per_cm3": 5.42, "youngs_modulus_gpa": 25.444, "mean_coordination": 2.96, "mean_bond_length_angstrom": 2.706, "formation_energy_ev_per_atom": 0.062, "refractive_index": 4.793, "tauc_gap_ev": 0.448, "bulk_modulus_gpa": 19.655, "shear_modulus_gpa": 9.906, "hse06_gap_between_levels_at_gamma_ev": 0.593, "failures": ["It gave no response to a field. Its ε∞ was very uneven or far too large, as a level in the gap can make it, and is left out."], "structure_from_the_learned_potential": {"cubic_cell_side_angstrom": 14.535, "positions_angstrom": {"Ge": [[5.233, 7.466, 13.785], [5.539, 13.273, 8.529], [4.409, 8.104, 2.692], [2.184, 6.273, 5.688], [7.817, 6.6, 11.787], [4.249, 11.611, 11.663], [9.093, 4.09, 2.769], [10.064, 4.038, 12.962], [7.624, 1.454, 13.987], [0.636, 3.598, 3.261], [14.267, 10.945, 0.531], [10.729, 5.921, 3.696], [7.723, 10.441, 10.393], [9.655, 3.351, 7.832], [9.356, 14.162, 2.158], [11.7, 10.525, 11.232], [11.853, 11.628, 0.083], [3.769, 9.44, 8.019], [10.534, 9.449, 7.904], [1.04, 10.628, 12.911], [13.239, 12.507, 5.864], [5.576, 11.5, 4.637], [2.457, 7.619, 11.718], [8.211, 7.323, 1.691], [4.595, 2.919, 0.656], [6.566, 0.823, 5.705], [11.614, 7.139, 13.91], [7.271, 0.028, 3.44], [8.877, 10.75, 6.472], [2.113, 9.973, 6.117], [3.141, 1.873, 6.783], [7.798, 4.622, 8.826], [13.437, 3.05, 12.975], [1.242, 2.513, 1.113], [4.008, 5.734, 8.545], [2.724, 3.04, 11.867], [13.322, 2.695, 9.607], [12.415, 2.641, 5.67], [0.593, 6.985, 0.947], [7.755, 14.309, 7.61], [7.714, 7.5, 5.772], [13.036, 13.267, 3.476], [5.594, 3.84, 8.065]], "Te": [[10.357, 6.859, 6.152], [7.586, 3.925, 11.317], [1.843, 4.379, 7.547], [12.748, 1.338, 3.142], [0.275, 8.074, 5.745], [5.063, 1.211, 13.185], [11.604, 1.957, 11.456], [2.234, 4.439, 14.212], [5.665, 12.886, 2.316], [9.502, 13.258, 5.887], [13.611, 12.271, 11.698], [5.301, 3.176, 5.487], [10.4, 9.752, 13.396], [4.603, 1.733, 9.221], [7.107, 5.921, 3.634], [1.823, 7.759, 9.083], [14.093, 7.725, 13.079], [8.223, 13.251, 14.509], [2.878, 8.474, 0.44], [0.228, 4.342, 11.079], [7.989, 9.77, 4.216], [10.867, 11.972, 2.617], [12.148, 10.159, 5.819], [9.516, 2.667, 5.324], [13.209, 5.066, 4.351], [6.573, 10.733, 7.878], [10.788, 13.551, 13.202], [10.588, 1.756, 1.294], [4.41, 13.827, 5.926], [4.081, 5.353, 11.352], [0.599, 12.942, 1.971], [4.538, 7.318, 6.184], [6.485, 9.214, 0.959], [6.921, 2.193, 2.04], [12.374, 4.502, 0.297], [12.066, 4.423, 8.113], [0.681, 1.661, 5.019], [4.878, 9.014, 11.518], [1.242, 12.501, 6.266], [3.247, 10.402, 3.713], [7.49, 7.169, 9.092], [2.956, 12.058, 9.443], [2.909, 12.561, 13.622], [2.723, 5.211, 3.385], [8.155, 5.165, 0.208], [3.192, 1.239, 2.196], [9.173, 1.195, 9.253], [12.164, 14.324, 7.416], [6.594, 12.748, 11.344], [10.711, 8.141, 2.185], [12.655, 8.495, 9.861], [0.09, 0.662, 8.665], [0.364, 10.167, 9.452], [10.566, 6.277, 11.514], [13.983, 9.134, 2.345], [14.495, 0.957, 14.028], [10.068, 11.733, 9.566]]}}, "structure_relaxed_by_dft": {"cubic_cell_side_angstrom": 14.713, "positions_angstrom": {"Ge": [[5.012, 7.563, 13.985], [5.593, 13.392, 8.631], [4.406, 8.318, 2.692], [2.36, 6.324, 5.665], [7.707, 6.683, 12.002], [4.178, 11.772, 11.758], [9.127, 3.671, 2.13], [10.08, 4.187, 13.08], [7.687, 1.47, 14.132], [0.687, 3.588, 3.363], [14.418, 11.144, 0.568], [10.158, 5.335, 4.042], [7.784, 10.569, 10.514], [9.843, 3.559, 7.94], [9.546, 14.353, 2.001], [11.863, 10.706, 11.389], [12.041, 11.838, 0.108], [3.839, 9.36, 7.952], [10.726, 9.532, 8.134], [1.028, 10.783, 13.145], [13.446, 12.581, 6.051], [5.793, 11.552, 4.9], [2.372, 7.605, 11.665], [8.176, 7.231, 1.681], [4.684, 2.986, 0.55], [6.698, 0.887, 5.827], [11.797, 7.322, 14.122], [7.755, 14.645, 3.713], [8.997, 10.831, 6.641], [2.244, 10.04, 6.003], [3.124, 2.022, 6.842], [7.894, 4.723, 8.942], [13.538, 3.241, 13.18], [1.328, 2.507, 1.19], [4.235, 5.948, 8.727], [2.634, 3.118, 12.064], [13.424, 2.933, 9.705], [12.714, 2.77, 5.771], [0.503, 7.147, 1.091], [7.85, 14.547, 7.768], [8.006, 7.558, 6.018], [13.197, 13.366, 3.628], [5.645, 3.888, 8.227]], "Te": [[10.678, 7.066, 6.249], [7.682, 3.996, 11.441], [2.013, 4.561, 7.669], [12.924, 1.279, 3.345], [0.445, 8.092, 5.54], [5.182, 1.324, 13.165], [11.734, 2.171, 11.591], [2.267, 4.479, 14.445], [6.215, 12.889, 2.59], [9.41, 13.383, 5.917], [13.778, 12.448, 11.831], [5.388, 3.227, 5.655], [10.613, 9.942, 13.598], [4.496, 1.752, 9.248], [7.34, 5.95, 3.852], [1.699, 7.871, 9.032], [14.294, 7.794, 13.313], [8.399, 13.43, 14.504], [2.751, 8.681, 0.502], [0.21, 4.49, 11.263], [8.21, 9.691, 4.363], [11.004, 12.15, 2.61], [12.332, 10.26, 6.021], [9.704, 2.906, 5.418], [13.356, 4.983, 4.19], [6.625, 10.859, 7.986], [11.025, 13.723, 13.293], [10.807, 1.779, 1.069], [4.612, 13.974, 5.963], [4.072, 5.378, 11.46], [0.537, 13.152, 2.014], [4.678, 7.435, 6.112], [6.503, 9.206, 0.976], [6.98, 2.007, 2.097], [12.439, 4.709, 0.327], [12.213, 4.749, 8.187], [0.711, 1.51, 4.993], [4.743, 9.11, 11.692], [1.302, 12.557, 6.262], [3.459, 10.723, 3.685], [7.6, 7.29, 9.294], [2.931, 12.258, 9.494], [2.888, 12.754, 13.741], [2.889, 5.037, 3.48], [7.93, 5.109, 0.093], [3.337, 1.154, 2.085], [9.405, 1.316, 9.266], [12.437, 14.453, 7.625], [6.576, 12.851, 11.482], [10.655, 8.021, 1.941], [12.84, 8.694, 10.044], [0.015, 0.766, 8.929], [0.515, 10.36, 9.703], [10.494, 6.554, 11.838], [13.966, 9.333, 2.357], [14.617, 1.118, 14.227], [10.133, 11.882, 9.756]]}}, "run_times": ["melt and quench on a learned NEP in LAMMPS, and an anneal on PET-MAD-S 1.6, 6 runs (100 atoms): 816 to 1,167 s each on 4 vCPUs (Intel Xeon).", "r²SCAN+rVV10 relaxation in VASP, 4 runs (100 atoms): 527 to 2,730 s each on 16 vCPUs (AMD EPYC, Intel Xeon).", "r²SCAN response to a field in VASP, with no result: 60 s on 16 vCPUs (Intel Xeon).", "r²SCAN+rVV10 elastic constants in VASP, 4 runs (100 atoms): 691 to 1,778 s each on 16 vCPUs (AMD EPYC, Intel Xeon).", "HSE06 levels in VASP, 3 runs (100 atoms): 201 to 229 s each on 16 vCPUs (AMD EPYC, Intel Xeon).", "r²SCAN optical spectrum in VASP, 3 runs (100 atoms): 415 to 904 s each on 16 vCPUs (AMD EPYC).", "r²SCAN response to a field in VASP, 2 runs (100 atoms): 3,128 to 3,292 s each on 16 vCPUs (AMD EPYC).", "r²SCAN+rVV10 force constants in VASP, 2 runs (100 atoms): 483 to 620 s each on 16 vCPUs (AMD EPYC)."]}